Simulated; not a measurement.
{"formula": "NaBr", "space_group": "Fm-3m", "property": "an insulator's quasiparticle gap, as photoemission measures it", "method": {"name": "G₀W₀, starting from the crystal as relaxed in r²SCAN+rVV10", "program": "dft", "settings": {"start": "r²SCAN"}, "as_run": ["G₀W₀ from r²SCAN, by the DFT code, on the structure that r²SCAN+rVV10 relaxed in the DFT code, with the screening's full dependence on frequency and without spin–orbit coupling or phonons."], "by_quantity": ["band gap, least direct gap: G₀W₀ from r²SCAN"], "in_general": "One step of many-body perturbation theory corrects a starting functional's band edges for screened exchange and correlation. Excitons, phonons and spin–orbit coupling, which usually lower absorption edges, are left out. Started from r²SCAN it averaged 0.1 eV above 24 simple solids' measured gaps, and started from HSE06 0.3, scattering by 0.2. From r²SCAN, shallow filled d levels left gaps too narrow, by 1.4 eV in CuCl and 0.5 in ZnO, probably partly because our basis is incomplete. The DFT code calculates the quasiparticle levels. Our own scripts extrapolate them in plane waves and k-points, interpolate the corrections onto the crystal's denser bands, and for heavy atoms may estimate spin–orbit coupling from its effect in r²SCAN."}, "notes": ["G₀W₀ from r²SCAN, by the DFT code, on the structure that r²SCAN+rVV10 relaxed in the DFT code, with the screening's full dependence on frequency and without spin–orbit coupling or phonons."], "values": {"band_gap_by_G₀W₀_from_r²SCAN_in_eV": 7.3, "least_direct_gap_by_G₀W₀_from_r²SCAN_in_eV": 7.3, "excess_of_the_least_direct_gap_over_the_band_gap_by_G₀W₀_from_r²SCAN_in_eV": 0}, "structure": {"cell": {"a": 5.897}, "sites": [["Na", "4a", 0, 0, 0], ["Br", "4b", 0.5, 0.5, 0.5]], "relaxed_in": "r²SCAN+rVV10", "starting_structure": "a measured one from the Crystallography Open Database"}, "notes_on_the_results": {"notes": ["Band gap by G₀W₀: 7.30 eV, direct, at Γ.", "In r²SCAN without rVV10, G₀W₀'s two edge states lie 5.07 eV apart. With bare exact exchange in place of r²SCAN's exchange and correlation they would lie 12.0 eV apart, so screening takes back 4.7 eV. The quasiparticles' weights Z are 0.82 at the top and 0.86 at the bottom.", "Convergence: 128 k-points, with the screening and the empty bands cut off at 100 eV, give an unconverged 7.05 eV. Extrapolating the mesh, from 64 and 128 points, changes that by −0.01 eV. Extrapolating the basis, by runs with harder PAW files and cutoffs of up to 600 eV on a coarser mesh, changes it by +0.26 eV. The numerical error is about ±0.06 eV, mostly from the basis.", "Spin–orbit coupling narrows r²SCAN's gap by 0.17 eV, and with its effect on each edge G₀W₀ would give about 7.14 eV."], "on_the_method": {"caveats": ["The numerical error is about ±0.06 eV, mostly from the basis."], "uncertainty_of_the_calculation": {"band gap": "0.06 eV"}}}, "run_times": {"this_calculation": ["G₀W₀@r²SCAN quasiparticle energies with their ground state, 6 runs (2 atoms): from 2 s (2×2×2 k-mesh, 124 bands, 100 eV screening cutoff) to 3.5 min (2×2×2 k-mesh, 1,724 bands, 600 eV screening cutoff) on 4 vCPUs (Intel Xeon), summing to 6.7 min.", "r²SCAN single point, 2 runs (2 atoms): 1 s (6×6×6 k-mesh) and 1 s (9×9×9 k-mesh) on 4 vCPUs (Intel Xeon).", "r²SCAN single point with band energies, 2 runs (2 atoms, 6×6×6 k-mesh): 1 s (bands at 45 k-points) and 1 s (bands at 2 k-points) on 4 vCPUs (Intel Xeon).", "r²SCAN+SOC single point with band energies (2 atoms, 6×6×6 k-mesh, with a search for the band edges over many further k-points): 4 s on 4 vCPUs (Intel Xeon).", "Together these used 27 vCPU-minutes."]}}